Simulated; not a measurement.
{"formula": "YFe", "space_group": "Cmcm", "property": "electric field gradients and quadrupole couplings", "method": {"name": "r²SCAN", "program": "dft", "known_error": "In our tests on 74 crystals, none a known magnet or with a U, 83 quadrupole couplings lay typically 10% from the measured ones, but small ones can be far off, and in four salts with nearly degenerate d orbitals Fe's Mössbauer splittings were mostly 1.6 to 3 times too large."}, "notes": ["The gradients are for atoms at rest. Vzz is the tensor's principal value of largest size.", "The gradients are those of the magnetic state, whose order, uneven filling of the orbitals or slight distortion can give a site a gradient or an asymmetry that the structure's symmetry forbids. Where it makes a site's atoms differ, the largest is given.", "The remaining notes are on the crystal's structure and ground state.", "r²SCAN puts the magnetic metals Cr, Fe and Co too low in energy beside many of their compounds, so one that has been made can seem unstable, most of all where that element is among its competing phases.", "r²SCAN can give a metal moments that are too large, or that the real one lacks, and can choose the wrong order."], "caution": "Some of these results are doubtful; see the notes after them.", "values": {"sites": {"Y": {"Vzz_1e21_V_per_m2": -2.48, "asymmetry": 0.35}, "Fe": {"Vzz_1e21_V_per_m2": 7.19, "asymmetry": 0.03, "Vzz_axis": "along a"}}}, "structure": {"cell": {"a": 3.883, "b": 11.034, "c": 4.119}, "sites": [["Y", "4c", 0, 0.1462, 0.25], ["Fe", "4c", 0, 0.4419, 0.25]], "relaxed_in": "r²SCAN", "starting_structure": "a calculated one from the Open Quantum Materials Database"}, "ground_state": {"method": "r²SCAN", "program": "dft", "energy_above_hull_meV_per_atom": 126, "magnetic_order": "antiferromagnetic"}, "notes_on_the_results": {"notes": ["By Löwdin's projections, Fe's d orbitals hold 6.74 electrons, and dxy + dx²−y² − (dxz + dyz)/2 − dz² is +0.18, with z along the axis of Vzz. These counts move charge from anions to cations, so they compare only between sites with like neighbours, and to about 0.03 electron. A positive imbalance makes Vzz more positive, but uneven p orbitals, which aren't counted, often outweigh it.", "At Y, a coarser mesh of k-points may change the gradient by up to a quarter, or by 0.04 × 10²¹ V/m² where it is small."]}, "run_times": {"this_property": ["r²SCAN single point with electric field gradients, 2 runs (8 atoms, spin-polarised): 90 s (1,056 k-points) and 1.8 min (2,244 k-points) on 16 vCPUs (Intel Xeon).", "r²SCAN single point (8 atoms, 486 k-points, spin-polarised): 41 s on 16 vCPUs (Intel Xeon).", "Together these used 63 vCPU-minutes."]}}